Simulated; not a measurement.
{"formula": "PbSb2Te4", "space_group": "R-3m", "property": "surface energy and band edges", "of": {"face": "(1 0 -1 4)", "termination": "half a plane of Pb, with Te at 0.52 Å beneath it as cut"}, "method": {"name": "r²SCAN+rVV10 on a slab, with HSE06 for the band edges that are marked so", "program": "dft", "known_error": "In our tests on ten faces, ionisation energies were on average 0.4 eV off in HSE06 and 0.8 in r²SCAN, and up to 1.1 and 1.7 too low (MgO), and seven faces' affinities 0.3 and 0.4 eV off on average, and up to 0.9 and 1.2; the surface energy is untested."}, "notes": ["Layers, chains or molecules can stay where the learned potential left them, with forces under the limit, so the outer atoms' moves are unsure.", "The cut leaves half of one plane on each side, and a face that ends in a whole plane can have very different values.", "The cut breaks 6.1 Sb–Te (3.01 to 3.19 Å) and 4.6 Pb–Te (3.21 Å) bonds per nm², for the two new faces together.", "The slab is bare and stoichiometric. A learned potential (PET-OMat) chose its cut and starting positions, from which r²SCAN+rVV10 relaxed it, with its middle held. A reconstruction may have been missed.", "The remaining notes are on the crystal's structure and ground state.", "Without spin–orbit coupling, the gap in r²SCAN+rVV10 of a compound of Pb, Bi or Po can be far wider than the real one, as it is in PbTe and Bi₂Te₃.", "With spin–orbit coupling a gap in r²SCAN+rVV10 is usually too narrow, so it needn't be nearer the real one than the gap without."], "caution": "Some of these results are doubtful; see the notes after them.", "structure": {"cell": {"a": 4.363, "c": 42.3}, "sites": [["Pb", "3a", 0, 0, 0], ["Sb", "6c", 0, 0, 0.4265], ["Te", "6c", 0, 0, 0.132], ["Te", "6c", 0, 0, 0.2862]], "relaxed_in": "r²SCAN+rVV10", "starting_structure": "a calculated one from the Materials Project", "slab": {"atoms": 84, "thickness_A": 21.3, "surface_cell": {"a": 8.73, "b": 14.97, "gamma": 90.0}}}, "values": {"surface_energy_J_per_m2": 0.39, "ionisation_energy_eV": 4.5, "electron_affinity_eV": 4.03, "ionisation_energy_hse06_eV": 4.58, "electron_affinity_hse06_eV": 3.97, "gap_at_face_eV": 0.48, "tensile_surface_stress_averaged_over_directions_N_per_m": -0.1, "outer_atoms_move_out_from_slab_middle_A": {"Pb": -0.11}}, "ground_state": {"method": "r²SCAN+rVV10", "program": "dft", "energy_above_hull_meV_per_atom": 7, "magnetic_order": "none"}, "notes_on_the_results": {"notes": ["The values leave out spin–orbit coupling, which takes the crystal's gap from 0.48 to 0.00 eV, and can move both band edges. If it inverts the bands, the real face may have states that cross the gap.", "Another cut of this face gives 0.39 J/m²."]}, "run_times": {"this_property": ["The learned potential PET-OMat, first guess at the structure, which DFT may not use (7 atoms): 8 s on 4 vCPUs (AMD EPYC).", "The learned potential PET-OMat, screening and relaxations of candidate slabs, 3 runs (at most 128 atoms): from 58 s (1 face) to 1.9 min (15 faces) on 16 vCPUs, summing to 3.9 min.", "r²SCAN+rVV10 relaxation in a fixed cell (7 atoms, 36 k-points, cell with vacuum, 4 steps): 9 s on 4 vCPUs (AMD EPYC 9R45).", "r²SCAN+rVV10 single point, 2 runs (7 atoms): 5 s (49 k-points, cell with vacuum) and 13 s (147 k-points) on 4 vCPUs (Intel Xeon 6975P-C).", "r²SCAN+rVV10 relaxation in a fixed cell, 7 runs (cell with vacuum): from 10 s (14 atoms, 36 k-points, 4 steps) to 6.6 min (84 atoms, 6 k-points, 7 steps) on 16 vCPUs, summing to 12 min.", "r²SCAN+rVV10 single point, 5 runs: from 9 s (7 atoms, 16 k-points, cell with vacuum) to 28 s (28 atoms, 4 k-points, cell with vacuum) on 4 vCPUs, summing to 93 s.", "r²SCAN+rVV10 single point, 9 runs: from 11 s (14 atoms, 80 k-points) to 83 s (84 atoms, 8 k-points, cell with vacuum) on 16 vCPUs, summing to 5.7 min.", "r²SCAN+rVV10 single point with band energies, 4 runs (cell with vacuum): from 10 s (14 atoms, 49 k-points, bands at 16 k-points) to 3.6 min (84 atoms, 8 k-points, bands at 14 k-points) on 16 vCPUs (AMD EPYC), summing to 6.2 min.", "r²SCAN+rVV10 single point with band energies (7 atoms, 100 k-points, bands at 1 k-point): 8 s on 4 vCPUs (Intel Xeon).", "HSE06 single point with band energies (7 atoms, 100 k-points, bands at 5 k-points): 23 s on 16 vCPUs (AMD EPYC).", "HSE06 single point, 4 runs (cell with vacuum): from 11 s (7 atoms, 16 k-points) to 4.0 min (56 atoms, 4 k-points) on 16 vCPUs (AMD EPYC), summing to 7.5 min.", "Together these used 9.7 vCPU-hours.", "These runs were for 4 cuts of its faces together."]}}